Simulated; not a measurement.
{"formula": "LiCl", "space_group": "Fm-3m", "property": "the elastic constants, and the bulk, shear and Young's moduli, in a hybrid", "method": {"name": "small strains in a hybrid, starting from the crystal as relaxed in r²SCAN0", "program": "dft", "run_in": "r²SCAN0", "as_run": ["The DFT code strained the relaxed crystal in r²SCAN0. Its stresses are corrected for a coarse k-mesh by runs of r²SCAN."], "in_general": "The crystal is strained slightly along each independent direction, in the hybrid that relaxed it and its own magnetic order. Each cell's atoms are relaxed on a coarse k-mesh, and r²SCAN's change of stress on a fine one corrects for that, except in a magnetic or correlated insulator, or where a strain nearly closes r²SCAN's gap. The moduli are Hill's means at 0 K. The DFT code relaxes the crystal and each strained cell's atoms, and gives the stresses. Our own scripts combine them and fit the constants."}, "notes": ["The DFT code strained the relaxed crystal in r²SCAN0. Its stresses are corrected for a coarse k-mesh by runs of r²SCAN."], "values": {"bulk_modulus_in_GPa": 36, "shear_modulus_in_GPa": 25, "Young's_modulus_in_GPa": 60}, "structure": {"cell": {"a": 5.093}, "sites": [["Li", "4a", 0, 0, 0], ["Cl", "4b", 0.5, 0.5, 0.5]], "relaxed_in": "r²SCAN0", "starting_structure": "a measured one from the Crystallography Open Database"}, "notes_on_the_results": {"notes": ["Elastic constants in GPa (atoms relaxed under strains of about 1%): C₁₁ = 62.5, C₁₂ = 22.4, C₄₄ = 28.3.", "A polycrystal, by Hill's mean: bulk modulus 35.8 GPa, shear modulus 24.6 GPa, Young's modulus 60.1 GPa, Poisson's ratio 0.22.", "Held at the hybrid's lattice and not its own, and with its atoms relaxed, r²SCAN gives a bulk modulus of 36.6 GPa and a shear modulus of 24.9 GPa."]}, "run_times": {"this_calculation": ["r²SCAN relaxation in a fixed cell for the elastic constants, 3 runs (2 atoms, 8×8×8 k-mesh, 1 step): 3 to 4 s each on 4 vCPUs (AMD EPYC), summing to 10 s.", "r²SCAN0 relaxation in a fixed cell for the elastic constants, 2 runs (2 atoms, 5×5×5 k-mesh, 1 step): 8 s each on 16 vCPUs (AMD EPYC).", "r²SCAN single point for the elastic constants, 4 runs (2 atoms): from 1 s (5×5×5 k-mesh) to 1 s (8×8×8 k-mesh) on 4 vCPUs (AMD EPYC), summing to 4 s.", "Together these used 5.2 vCPU-minutes."]}}